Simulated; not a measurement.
{"formula": "Na2Pa2USe6", "space_group": "C2/m", "property": "effective masses", "method": {"name": "r²SCAN+rVV10 without spin–orbit coupling or phonons, as the bare bands' conductivity masses, averaged over each edge's carriers at 300 K", "program": "The DFT code and BoltzTraP2 26.3.1", "known_error": "Our tests don't cover masses that fail their checks, or that are from a gap under 0.1 eV."}, "notes": ["Carrier masses, by BoltzTraP2 on the DFT code's bands in r²SCAN+rVV10 without spin–orbit coupling, whose gap is 0.08 eV. They are averaged over the carriers in all of a band edge's valleys at 300 K, with one relaxation time. The figures in these notes are only a guide, and aren't given as values.", "Values are capped at 50 mₑ. A heavier mass is only rough, and the interpolation's noise can make it far too light.", "In reality an actinide's 5f bands are much changed by spin–orbit coupling and by correlation, which are left out, so the figures for any edge that is made of them are only a rough guide.", "The remaining notes are on the crystal's structure and ground state.", "Few compounds of Pa have been made, so a missing competing phase is likelier than usual.", "A partly filled 5f shell has several states in r²SCAN, and a calculation can end in one that is up to 0.1 eV per atom above the lowest, with another gap and another ranking of the magnetic orders.", "The ground state's moments on protactinium and uranium are the spins alone, without the orbital moments that spin–orbit coupling brings. The real moments on protactinium and uranium, and their order, may be quite different, or they may vanish.", "r²SCAN puts the filled 5f levels of protactinium and uranium too high and the empty ones too low, so the real gap may be much wider than r²SCAN's.", "The ground state's band edges weren't searched for again with spin–orbit coupling, so its gap with that may be too wide. The ground state's two gaps alone don't show whether spin–orbit coupling has inverted the bands.", "r²SCAN+rVV10 can choose the wrong magnetic order, or give one to a crystal that really has none."], "caution": "Some of these results are doubtful; see the notes after them.", "structure": {"cell": {"a": 7.114, "b": 12.322, "c": 7.361, "beta": 108.45}, "sites": [["Na", "4g", 0, 0.1661, 0], ["Pa", "4h", 0, 0.3364, 0.5], ["U", "2c", 0, 0, 0.5], ["Se", "4i", 0.2574, 0, 0.2575], ["Se", "8j", 0.2465, 0.1702, 0.7368]], "relaxed_in": "r²SCAN+rVV10", "starting_structure": "a calculated one from the Alexandria database"}, "values": {"electron_mass_mₑ": null, "hole_mass_mₑ": null}, "ground_state": {"method": "r²SCAN+rVV10", "program": "dft", "energy_above_hull_meV_per_atom": 68, "magnetic_order": "antiferromagnetic", "kind_of_order_is_decided_in_this_method": false}, "notes_on_the_results": {"notes": ["Electrons: 1.81 mₑ along a, 2.95 along b and 210 normal to the ab plane, with a harmonic mean of 3.34. Their density-of-states mass, with all bands and valleys, is 5.55 mₑ. At the edge's own wavevector, the next band of its spin lies 0.15 eV higher. Among the states within 0.1 eV of the edge, that vertical distance falls to zero.", "Holes: 1.22 mₑ at 4° from a, 3.94 along b and 6.25 at 4° from the normal to the ab plane, with a harmonic mean of 2.43. Their density-of-states mass, with all bands and valleys, is 3.95 mₑ. At the edge's own wavevector, the next band of its spin lies 0.24 eV lower. Among the states within 0.1 eV of the edge, that vertical distance falls to about 0.04 eV.", "The magnetic cell is twice as large as the crystal's primitive cell. That folds the bands, so the next band can be the same one, brought from another wavevector.", "With a gap under 0.1 eV the masses are unsure, since a slight error in the levels could close it, or change a light mass greatly.", "The remaining notes are on the crystal's structure and ground state.", "The magnetic order is undecided, since the lowest states are too close to rank with confidence."]}, "run_times": {"this_property": ["r²SCAN+rVV10 single point with band energies, 6 runs (22 atoms, 144 k-points, spin-polarised): from 4.0 min (bands at 2 k-points) to 17 min (bands at 320 k-points) on 16 vCPUs (Intel Xeon), summing to 56 min.", "BoltzTraP2, band interpolation and Boltzmann transport (22 atoms, 18 bands, 471 irreducible k-points): 5 s on 4 vCPUs (AMD EPYC).", "Together these used 15 vCPU-hours."]}}